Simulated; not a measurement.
{"step": "O2* → 2 O*", "covered_by": "Me-amd*, 5 in the cell, or 3.1 a nm²", "abbreviations": {"Me-amd": "N,N'-dimethylacetamidinate, C4H9N2"}, "face": "Ru(0001)", "about": "Part of a network of reactions for the thermal atomic layer deposition of Ru on itself. The slab was cut from the crystal at rev-vdW-DF2's lattice (a = 2.711, c = 4.276 Å), and is 6.4 Å thick, with its lowest 50% of atoms held. In rev-vdW-DF2's tests of this slab with Cl, CO and an adatom, a finer k-mesh than the energies' moved an energy of adsorption by up to 0.01 eV (0.5%), a wider cell (where the site was the same) by 0.01 eV (0.6%), and more held layers by 0.07 eV (3.3%), where the percentages are of those energies' mean size.", "method": "Plane-wave PAW DFT in our DFT code. rev-vdW-DF2 made the structures and vibrations, from starts that learned potentials proposed, and r²SCAN+rVV10, optB88-vdW and RPBE are single points on those structures. optB88-vdW is close kin to rev-vdW-DF2, so their agreement shows little. RPBE has no dispersion, so it binds large fragments too weakly, to the slab and to each other. A star marks what is adsorbed. Energies are electronic, with no zero-point energy unless they say so. PET-MAD ran with D3 dispersion. The slab is Ru100, with its lowest 50 atoms held, in a cell of 1.59 nm² by 25 Å, with a dipole correction. Its k-mesh is 2×2 shifted for structures and 3×3 shifted for energies, which are extrapolated from a Gaussian smearing of 0.2 eV. Each energy had a search for lower electronic states. rev-vdW-DF2's also tested for a magnet, and the other methods have spin only where it found one. In a bond or a structure the slab's atoms are marked (s) and the layer's (l), and z is from the slab's highest atom under the layer alone. Atoms count as bonded within 1.22 times the sum of their covalent radii plus 0.1 Å, and hollows of different stacking aren't told apart. Wavenumbers are with the slab held still, so by the reduced mass the stretch of a bond to one of its atoms is too low, by up to about half where that atom is much the lighter. The layer is held still too, so the stretch of a heavy atom's bond to one of its light atoms can be several times too low. The layer's copies are spectators, and whatever the equation names is added to them. Every structure has that same count, which stay whole on the slab but are arranged anew, and its energy is taken against the layer alone, as its own search arranged it, which needn't be the lowest way. What is added can squeeze the spectators into the rest of a small cell, which can cost more than on a wide face at this coverage. Only a metal atom that is added, bare or in a complex, may bond to spectators, and not if one of its ligands is their like. Any other bond to one counts as another species, and so as another step. Whether such a layer would form, or last at a process's temperature, isn't tested here. Each reactant and product is at its lowest found, in a cell of its own with the whole layer. But O2* was sought by landing the free molecule, so a lower form may lie behind a barrier. A path may pass through such a form, and the values still count from the given one.", "the_layer_alone_in_rev-vdW-DF2": {"copies_by_their_bonds": {"N to 1 Ru (×2)": 3, "N to 1 Ru; N to 2 Ru": 2}}, "search": "The learned potential PET-MAD began 18 scans and 40 guesses with the bonds half made, tried tops in 112 further arrangements of the spectators, and refined the lowest. DFT tried 3 of its lowest paths, and a lower one may exist. Moves between sites, of the spectators too, are taken to be faster than the step.", "known_errors": ["Against 15 barriers of small molecules on Ru, Rh, Ir and NiAl, derived from measurements (three are those of functionals that match molecular beams, one of them RPBE), the mean absolute error was 0.41 eV (46% of the mean size) in rev-vdW-DF2, 0.50 (55%) in r²SCAN+rVV10, 0.35 (39%) in optB88-vdW and 0.16 (18%) in RPBE. On average rev-vdW-DF2 put the 7 from the gas 0.56 eV (77%) too low, the 5 splittings on the surface 0.29 eV (31%) too low and the 3 recombinations 0.28 eV (22%) too high. In rev-vdW-DF2, 29 differences between them of over 0.2 eV (0.87 on average) were 58% off, and 86% had the right sign. So rev-vdW-DF2 missed our pass mark (0.2 eV and 25%, with differences under 50% off and 85% right in sign). RPBE met it. Trends between faces are barely tested. No measured case had a halogen, a precursor or a large ligand, or was on Mo or a silicide.", "That check is of clean faces. Among spectators only two values were checked, water's binding among O on Ru and CO's barrier to burning among O on Rh (with 0.44 of a layer, against the measured 0.5), and the mean absolute error was 0.18 eV (20% of the mean size) in rev-vdW-DF2, 0.33 (37%) in r²SCAN+rVV10, 0.18 (21%) in optB88-vdW and 0.27 (30%) in RPBE. These are too few for a pass.", "A lower arrangement may exist. A fragment that is no step's reactant has seldom had such a start.", "Of 161 random states and tops on covered faces, a search twice as long from another seed found one lower by over 0.1 eV for 29 (18%), by 1.12 eV at most, and only a higher one for 25. It found one for 1 of the 2 that had none.", "In 14 random cases with no spin in the narrower cells, VASP's r²SCAN+rVV10 gave the saddles' heights over their two ends within 0.008 eV of this program's on average (1.0% of their mean size), and 0.04 eV at worst."], "outcome": "The top is a saddle that was converged on DFT's forces, with a negative curvature along its mode. DFT relaxations from its two sides gave the structures before and after it. Those could stop at 0.05 eV/Å, so either may be a shelf and no true minimum.", "top_above_the_reactants_eV": {"covered": {"rev-vdW-DF2": 0.05, "r²SCAN+rVV10": 0.13, "optB88-vdW": 0.05, "RPBE": 0.1, "range": "0.08 eV, of values near zero (0.08 eV without RPBE)"}}, "top_above_the_free_molecule_eV": {"covered": {"rev-vdW-DF2": -2.52, "r²SCAN+rVV10": -2.46, "optB88-vdW": -2.6, "RPBE": -1.41, "range": "1.19 eV, 53% of their mean size (0.14 eV without RPBE)", "signs": "agree"}}, "top_above_the_products_eV": {"covered": {"rev-vdW-DF2": 3.51, "r²SCAN+rVV10": 3.82, "optB88-vdW": 3.49, "RPBE": 3.32, "range": "0.50 eV, 14% of their mean size (0.33 eV without RPBE)"}}, "reaction_energy_eV": {"covered": {"rev-vdW-DF2": -3.45, "r²SCAN+rVV10": -3.69, "optB88-vdW": -3.45, "RPBE": -3.22, "range": "0.47 eV, 14% of their mean size (0.24 eV without RPBE)", "signs": "agree"}}, "rates": {"about": "By transition-state theory, at kT/h over the highest in free energy of the top and the two sides, with no tunnelling, diffusion or count of equivalent paths. Where two fragments meet, a constant is per site, and is to be multiplied by both coverages. The adsorbate's atoms vibrate harmonically on a rigid slab, with imaginary modes and those under 50 cm⁻¹ raised to that, which understates the entropy of what is loosely bound. They leave out the layer's own vibrations and the entropy of its arrangements.", "°C": [200, 300, 400], "forward": {"rev-vdW-DF2_zero_point_change_to_the_top_eV": -0.03, "rev-vdW-DF2_prefactor_over_the_top_at_300_°C_per_s": "8.1e+12", "log10_rate_constant_per_s": {"rev-vdW-DF2": [12.6, 12.7, 12.8], "r²SCAN+rVV10": [11.9, 12.1, 12.2], "optB88-vdW": [12.7, 12.8, 12.8], "RPBE": [12.2, 12.3, 12.4], "range": [0.8, 0.7, 0.6], "range_without_RPBE": [0.8, 0.7, 0.6]}}, "backward": {"rev-vdW-DF2_zero_point_change_to_the_top_eV": -0.05, "rev-vdW-DF2_prefactor_over_the_top_at_300_°C_per_s": "1.7e+13", "log10_rate_constant_per_s": {"rev-vdW-DF2": [-23.7, -17.2, -12.6], "r²SCAN+rVV10": [-27.0, -19.9, -14.9], "optB88-vdW": [-23.6, -17.1, -12.5], "RPBE": [-21.7, -15.6, -11.2], "range": [5.3, 4.3, 3.7], "range_without_RPBE": [3.4, 2.8, 2.4]}}, "from_the_gas": {"about": "Of an ideal gas that is trapped at every collision, and then either leaves or takes this step, on 15 sites a nm². It assumes a free way to where the path begins, which may be a ready hole in the layer, so the real chance may be orders of magnitude lower.", "collisions_per_site_and_s_at_10_Pa": [14000.0, 13000.0, 12000.0], "log10_chance_per_collision_if_the_way_in_is_free": {"rev-vdW-DF2": [0.0, 0.0, 0.0], "r²SCAN+rVV10": [0.0, 0.0, 0.0], "optB88-vdW": [0.0, 0.0, 0.0], "RPBE": [0.0, 0.0, 0.0], "range": [0.0, 0.0, 0.0], "range_without_RPBE": [0.0, 0.0, 0.0]}}}, "in_rev-vdW-DF2": {"apart": {"O2*": "O to 1 Ru; O to 2 Ru", "O*": "O to 3 Ru"}, "along_the_path": {"before": {"eV_against_the_top_on_the_structures_mesh": -0.05, "parting_O1–O2_Å": 1.49, "bonded": "O to 1 Ru; O to 2 Ru"}, "top": {"eV_against_the_top_on_the_structures_mesh": 0.0, "parting_O1–O2_Å": 1.65, "bonded": "O to 1 Ru; O to 2 Ru"}, "after": {"eV_against_the_top_on_the_structures_mesh": -1.55, "parting_O1–O2_Å": 2.89, "bonded": "O to 1 Ru; O to 3 Ru"}}, "at_the_top": {"bonds_to_the_slab_Å": {"O1–Ru(s)": [1.92], "O2–Ru(s)": [2.11, 2.12]}, "bader_charge_e": -1.11, "bader_charges_e": {"O1": -0.53, "O2": -0.58}, "work_function_eV": {"the_layer_alone": 2.63, "with_it": 2.75}, "wavenumbers_cm-1": "439i 215 230 280 424 513", "to_the_nearest_spectators_Å": ["O1–C(l) 2.62", "O2–N(l) 2.72", "O1–N(l) 2.90"], "structure_Å": "O1 0.00 0.00 1.82; O2 0.04 1.63 1.59; Ru(s) 0.02 -0.47 -0.04; Ru(s) -1.25 1.89 -0.06; Ru(s) 1.35 1.85 -0.06; C(l) 1.98 -1.49 2.69; N(l) 0.20 4.30 2.07; N(l) -2.84 -0.56 2.03"}}, "notes": ["On the clean face's lowest proposed path DFT found no saddle, as it only falls towards the products, so there is no top to compare.", "Some of the clean face's values are from a cell of another width."], "doubts": ["The barrier to getting through the layer from the gas has no estimate here, and may be what limits this step."], "run_times": ["a search for a fragment's layers with the learned potential PET-MAD (220 atoms): 5,787 s on 16 vCPUs (AMD EPYC).", "anneals by molecular dynamics, and relaxations with a learned potential, and not DFT (175 atoms): 136 s on one shared H100.", "relaxations with a learned potential, and not DFT (175 atoms): 3 s on one shared H100.", "rev-vdW-DF2 relaxation of a slab in our DFT code, 4 runs (175 atoms): 212 to 501 s each on 16 vCPUs (AMD EPYC).", "rev-vdW-DF2 single point on a slab in our DFT code, with a search for lower electronic states, 3 runs (175 to 177 atoms): 58 to 863 s each on 16 vCPUs (AMD EPYC).", "a search for a fragment's poses with the learned potential PET-MAD (102 atoms): 189 s on 16 vCPUs (AMD EPYC).", "a search for a step's saddles with the learned potential PET-MAD, 2 runs (102 to 177 atoms): 743 to 3,239 s each on 16 vCPUs (AMD EPYC).", "a search for a fragment's poses among spectators with the learned potential PET-MAD (177 atoms): 952 s on 16 vCPUs (AMD EPYC).", "rev-vdW-DF2 search for a saddle and its ends in our DFT code, with the learned potential PET-MAD choosing the steps (177 atoms): 1,264 s on 16 vCPUs (AMD EPYC).", "r²SCAN+rVV10 single point on a slab in our DFT code, with a search for lower electronic states, 2 runs (175 to 177 atoms): 311 to 423 s each on 16 vCPUs (AMD EPYC).", "optB88-vdW single point on a slab in our DFT code, with a search for lower electronic states, 2 runs (175 to 177 atoms): 117 to 154 s each on 16 vCPUs (AMD EPYC).", "RPBE single point on a slab in our DFT code, with a search for lower electronic states, 2 runs (175 to 177 atoms): 86 to 150 s each on 16 vCPUs (AMD EPYC, Intel Xeon).", "rev-vdW-DF2 force constants of an adsorbate by finite differences in our DFT code (177 atoms): 797 s on 16 vCPUs (Intel Xeon)."]}